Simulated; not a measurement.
{"material": "amorphous Sb₃₄In₁₁Te₅₅", "nominal_atomic_percent": {"In": 11.0, "Sb": 34.0, "Te": 55.0}, "how_its_cells_were_made": "A learned potential (a NEP) cooled 6 melts of about 100 atoms (starting temperature 1200 K) at 0.7 to 6.3 K/ps, under 0.3 GPa, and another, PET-MAD, annealed them. VASP, in r²SCAN+rVV10 without spin, then relaxed each glass's atoms and volume at 0 K. The melts were cooled under a load, which was chosen to bring six trial glasses near their measured densities. So fast a quench leaves more disorder than a real glass has, and the composition may really crystallise or unmix.", "cell": "Number 5 of 6. One cell's values scatter about the glass's.", "atoms_in_the_cell": {"In": 11, "Sb": 33, "Te": 54}, "structure": {"method": "A learned potential's quench, last relaxed in r²SCAN+rVV10 by our DFT code.", "cubic_cell_side_angstrom": 15.123, "positions_angstrom": {"In": [[4.59, 4.0, 7.89], [15.02, 6.05, 15.08], [0.79, 0.19, 2.87], [3.69, 8.46, 9.92], [12.73, 7.28, 2.8], [6.84, 6.36, 10.59], [12.76, 13.74, 0.94], [13.11, 1.13, 11.75], [11.85, 11.61, 8.54], [6.47, 11.83, 2.07], [9.21, 5.33, 2.91]], "Sb": [[12.67, 8.34, 13.46], [11.95, 5.6, 7.11], [0.53, 8.12, 7.59], [12.52, 4.66, 15.07], [2.43, 12.54, 11.89], [11.1, 2.74, 10.51], [2.95, 1.86, 12.45], [3.85, 10.01, 5.96], [2.46, 14.02, 8.42], [0.65, 3.03, 6.8], [5.38, 6.12, 14.64], [6.49, 2.82, 14.54], [14.58, 5.16, 10.89], [14.77, 9.25, 11.64], [1.91, 7.28, 3.33], [12.7, 13.03, 4.79], [12.45, 11.67, 11.31], [8.12, 1.51, 6.86], [6.78, 5.48, 6.69], [12.02, 1.9, 3.22], [10.14, 13.24, 12.01], [8.85, 3.39, 12.96], [4.6, 0.86, 5.19], [8.72, 12.28, 6.38], [4.49, 14.23, 15.06], [14.73, 14.13, 8.11], [7.16, 2.63, 10.63], [7.43, 1.28, 1.78], [3.06, 4.41, 13.95], [7.85, 10.33, 9.8], [9.7, 11.24, 14.1], [6.19, 8.08, 3.06], [4.27, 10.19, 14.56]], "Te": [[5.08, 8.29, 12.3], [7.13, 9.48, 0.57], [13.96, 1.31, 1.03], [5.77, 0.82, 12.68], [14.31, 11.49, 7.1], [7.45, 14.56, 5.0], [8.41, 6.15, 12.95], [4.66, 4.52, 10.8], [10.76, 14.25, 2.93], [2.26, 6.23, 8.89], [10.41, 9.35, 12.05], [4.12, 7.23, 5.41], [1.8, 1.65, 9.04], [7.78, 13.87, 0.52], [2.15, 10.68, 9.4], [12.8, 3.09, 8.27], [6.37, 10.73, 4.7], [10.73, 6.76, 0.83], [11.34, 15.09, 13.72], [12.04, 5.79, 12.09], [1.63, 4.23, 1.25], [10.99, 10.85, 4.15], [3.67, 12.12, 1.68], [12.48, 8.66, 5.19], [6.22, 8.34, 8.44], [15.03, 2.95, 12.79], [2.81, 13.75, 5.65], [14.85, 8.5, 1.4], [9.28, 0.7, 9.93], [14.46, 13.81, 10.98], [6.94, 12.68, 8.61], [5.19, 12.37, 12.75], [14.5, 1.02, 5.23], [6.9, 3.26, 4.91], [13.54, 4.55, 2.81], [1.86, 14.82, 14.0], [1.33, 10.84, 13.84], [1.77, 10.0, 4.06], [3.45, 0.99, 2.35], [1.1, 6.87, 12.57], [14.52, 6.09, 5.84], [8.57, 4.71, 8.81], [10.52, 4.03, 5.21], [13.46, 7.87, 9.36], [3.05, 3.46, 5.39], [5.57, 1.21, 8.12], [3.37, 7.72, 0.86], [9.84, 9.7, 7.88], [12.23, 11.0, 0.11], [9.87, 2.68, 1.32], [6.34, 5.21, 2.12], [10.94, 13.98, 7.18], [14.94, 12.68, 2.55], [8.67, 7.78, 4.3]]}}, "density": {"method": "The volume that VASP's r²SCAN+rVV10 gave after the learned potential's quench.", "known_error": "It was about 4% under the measured density in 32 chalcogenide glasses and films.", "g_per_cm3": 5.84}, "thermal_conductivity": {"method": "Calculated by the harmonic theory of Allen and Feldman, in r²SCAN+rVV10 without spin, by our plane-wave PAW DFT code. That relaxed the cell's atoms again at its volume, to 0.003 eV/Å, and found its force constants by perturbation theory, at 300 eV and Γ. They were interpolated to 4×4×4 wavevectors, with the long-ranged forces of the Born charges. A mode's diffusivity sums its couplings to the others by the heat flux, and we gave that sum's delta function a Gaussian's standard deviation of 0.28 meV, which is four spacings of the lower half of the modes. The modes have Bose–Einstein statistics, and the structure is frozen at every temperature. Anharmonicity, the long free paths of sound waves, any electrons' heat and a film's interfaces are left out.", "known_error": "It usually reads low, and it failed its check on changes. For about 35 chalcogenide glasses and films at room temperature, it gave a median of about 0.75 of the measured value, and 0.6 to 1.15 for eight in ten. Most bulk selenides read about 0.7, as did Ge₂Sb₂Te₅, the best-measured film, while one laboratory's films and two Te-rich glasses mostly read high. It followed the changes among bulk Ge–Ga–Se glasses, but among like tellurides it did worse than assuming none. Other temperatures are unchecked, and many such glasses soften or crystallise below 600 K.", "at_300_k_w_per_m_k": 0.151, "along_x_y_and_z_at_300_k_w_per_m_k": [0.14, 0.162, 0.153], "by_temperature_w_per_m_k": {"100 K": 0.141, "150 K": 0.147, "200 K": 0.15, "250 K": 0.151, "300 K": 0.151, "400 K": 0.152, "500 K": 0.152, "600 K": 0.153}}, "dielectric_response": {"method": "Perturbation theory in r²SCAN+rVV10 by our DFT code, on one shifted k-point, with the ions' part from the harmonic modes at Γ. One soft mode can dominate that part in a cell.", "known_error": "These weren't checked against measurements, and defect levels in a quenched cell's gap can inflate them. In 99 chalcogenide cells the electronic constant was a median 6% above that of a method in VASP, and the static one 9%. In this cell, the program warned that the k-points may be too few for this response.", "electronic_dielectric_constant": 19.5, "static_dielectric_constant": 49.2, "mean_born_charges_e": {"In": 3.06, "Sb": 2.86, "Te": -2.37}}, "notes_on_the_results": {"remarks": ["5 of the 6 melts showed Bragg peaks at first, and ended amorphous only when cooled again, faster."]}, "run_times": ["r²SCAN+rVV10 relaxation, perturbation theory with a field and Allen–Feldman sums in our DFT code (98 atoms): 2,824 s on 16 vCPUs (AMD EPYC)."]}